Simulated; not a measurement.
{"material": "amorphous SiO₂/largely crystalline HfO₂ with an oxide layer of 75% Ba and 25% Gd", "family": "dipole layers between amorphous silica and largely crystalline hafnia", "design": {"dopant": "Gd", "codopant": "Ba", "share": 75}, "added_cations_1e14_per_cm2": {"Ba": 5.44, "Gd": 1.81}, "method": "Learned potentials made this structure. NEP89 quenched the two films, and PET-MAD relaxed them, and then, with every mass set to 25 u, melted the middle of the stack at 5000 K, held it at 3200 K for 4.5 ps, cooled it to 1400 K in 9 ps and then to 100 K, and relaxed it. r²SCAN in VASP at 420 eV (PAW, Γ point, dipole correction) then relaxed it for up to 12 steps, towards 0.12 eV/Å. Atoms tagged 0 stayed where the potentials put them, and those tagged 2 moved as one body. A threshold shift is the vacuum step of a blank, which is the same stack with a layer of HfO₂, less this stack's. The learned potential is poor for open 4f shells, so it melted Y in place of Gd, and only the DFT relaxation tells the two apart. There Gd is trivalent, with its 4f electrons held in the core, so their levels are left out of the gap. Our DFT code has no PAW file of Eu, Gd or Yb with 4f in the core, so VASP calculated these cells. The undoped ones are our DFT code's.", "check_against_measurements": "This method missed its check: for six elements, differences between mean shifts were 0.32 V off, where 0.25 was allowed and predicting no change gives 0.44. That supports a large change's direction, and not its size. The other quantities are unchecked. No measured shift was compared for Ba. Measured with Gd alone, in other stacks: about −0.35 V from a cap of unknown dose, though +0.11 V without the gate's silicon overlayer (Caraveo-Frescas et al., Applied Physics Letters, 2012).", "limits": "There is no silicon channel, gate metal or fixed charge, and the layer was put at the interface by hand. The potentials have no explicit long-range electrostatics. PET-MAD's energies favour large dipoles more than r²SCAN's do, so it probably exaggerates differences between layers. The slab's free faces can set its gap. The melt's height is fixed by an assumed volume for each oxide, which the added thickness mostly repeats.", "note": "This is one small glass. Its step scatters from glass to glass by 0.6 to 1.2 V, depending on the layer, so only the mean of many is a prediction. A state's shares are of its weight inside VASP's PAW spheres, and another division would give other shares.", "zero_of_the_shifts": "The blank only adds HfO₂ to HfO₂, which should shift nothing, yet its vacuum step lies 0.26 ± 0.05 V from that of the stack with no layer, for an unknown cause. So the zero of these shifts is unsure by about that much, and those from the blank were mostly more negative than the measured ones.", "threshold_shift_of_all_cells_V": {"mean": -1.005, "standard_error": 0.079, "cells": 126, "mean_from_the_stack_with_no_layer": -0.74}, "r2SCAN": {"vacuum_step_hafnia_less_silica_eV": -0.736, "slab_gap_eV": 2.737, "highest_filled_state_shares": {"O": 0.96, "Si": 0.04, "Hf": 0.0, "Ba": 0.0, "Gd": 0.0}, "lowest_empty_state_shares": {"O": 0.17, "Si": 0.01, "Hf": 0.74, "Ba": 0.02, "Gd": 0.06}, "threshold_shift_V": -0.882, "largest_force_left_eV_per_angstrom": 0.357, "dopants": {"Ba": {"effective_coordination_number": 5.93, "oxygen_bond_angstrom": 2.744, "share_of_its_oxygens_on_Si": 0.59, "share_of_its_oxygens_on_Hf": 0.56}, "Gd": {"effective_coordination_number": 5.99, "oxygen_bond_angstrom": 2.318, "share_of_its_oxygens_on_Si": 0.38, "share_of_its_oxygens_on_Hf": 0.85}}, "Si_O_Si_bridges": 41, "oxygens_on_one_Si": 14, "O_O_bonds": 0}, "structure_from_the_learned_potentials": {"cell_angstrom": [10.5, 10.5, 30.0], "elements": "O O O O O O Si Si O Si Si O Si Si O O O Si O O O O O Si O Si O O O O O O Si O O Si Si Si O Si O O O O Si O O O Si O O Si Si Si O Si O O O Si O Si O O O Si O O O Si O O O Hf O Hf O O Hf O O O O O Hf Hf O O O O O O Hf O Hf O O O O Hf O O O O O O Hf Hf Hf Hf O O Hf O O O Hf Hf O O O Hf O O O Hf Hf Hf O Hf O O O Hf Hf O O Hf O O O O O Hf Ba O Ba O Gd Ba Gd O O O Ba Ba O Ba O O O", "tags": "01001011010111000000111110000110010111011001010100001110001000111111111121122112221212221211211211112221111212112222212221212222212112111211211111111111111111111", "positions_angstrom": [[6.141, 8.973, 7.636], [10.303, 3.489, 12.469], [9.391, 1.949, 9.396], [10.166, 5.298, 6.59], [2.861, 9.288, 11.571], [6.963, 2.756, 8.749], [8.372, 3.204, 9.485], [9.75, 9.791, 15.602], [1.742, 6.793, 5.818], [4.286, 8.816, 10.854], [8.683, 5.002, 7.196], [8.944, 0.137, 11.483], [8.659, 3.667, 12.535], [2.526, 0.387, 11.906], [5.403, 3.307, 6.791], [3.148, 7.397, 7.995], [1.824, 9.548, 8.319], [3.17, 6.574, 6.59], [3.683, 3.306, 8.769], [4.172, 9.455, 9.386], [4.671, 6.176, 18.748], [5.975, 0.758, 15.222], [8.922, 6.985, 11.088], [2.326, 2.543, 9.417], [4.361, 7.196, 10.628], [0.199, 6.823, 6.341], [8.494, 9.266, 6.912], [4.538, 7.1, 5.862], [6.724, 8.22, 5.341], [2.929, 1.479, 10.694], [1.545, 3.732, 10.348], [7.877, 6.436, 6.975], [0.592, 8.653, 8.906], [1.445, 1.865, 8.369], [10.077, 9.801, 9.39], [9.063, 0.405, 9.859], [10.48, 7.211, 11.344], [6.939, 3.875, 17.368], [7.638, 0.006, 9.15], [7.655, 6.514, 12.041], [6.375, 4.476, 15.893], [3.407, 5.007, 6.842], [8.854, 4.558, 8.77], [0.894, 7.658, 10.125], [5.357, 8.448, 6.279], [0.711, 5.843, 11.89], [4.016, 9.436, 6.621], [9.675, 10.246, 14.013], [8.147, 7.855, 6.13], [7.968, 3.675, 6.511], [6.979, 1.038, 6.803], [7.304, 10.127, 7.624], [4.008, 4.456, 12.93], [5.16, 5.813, 10.309], [8.272, 9.425, 16.112], [4.506, 4.257, 7.758], [0.11, 7.644, 7.742], [5.345, 5.358, 8.671], [0.273, 2.947, 17.156], [3.329, 9.028, 8.07], [9.567, 7.525, 5.362], [6.842, 2.643, 7.139], [7.998, 3.332, 11.065], [0.9, 0.451, 12.139], [5.438, 9.538, 11.67], [10.11, 10.036, 12.491], [4.425, 4.722, 11.336], [3.265, 0.765, 13.262], [6.653, 5.968, 10.885], [1.117, 4.24, 11.782], [0.035, 8.429, 12.447], [4.983, 3.237, 13.432], [10.353, 3.742, 24.657], [10.307, 4.813, 17.661], [10.095, 2.601, 19.95], [10.351, 10.432, 23.132], [5.102, 9.314, 22.844], [6.712, 5.403, 20.971], [6.375, 2.596, 14.828], [5.101, 6.592, 22.645], [5.102, 4.062, 22.835], [6.849, 3.743, 24.655], [4.936, 1.0, 18.493], [8.601, 9.318, 22.839], [5.187, 1.093, 20.559], [6.851, 5.181, 23.125], [10.354, 6.548, 24.597], [10.349, 1.299, 24.609], [3.238, 9.186, 16.979], [1.6, 9.312, 22.84], [5.338, 7.328, 16.296], [3.187, 5.276, 21.007], [1.6, 7.84, 24.229], [3.389, 10.458, 20.979], [1.48, 9.634, 20.433], [8.602, 4.067, 22.843], [0.419, 8.002, 20.79], [1.689, 4.486, 18.96], [7.269, 2.396, 16.785], [1.546, 8.201, 17.475], [5.109, 1.341, 22.648], [8.601, 6.595, 22.642], [3.348, 8.988, 24.659], [6.718, 2.482, 20.403], [1.911, 1.746, 19.066], [0.208, 4.991, 21.005], [3.637, 2.446, 18.256], [1.601, 2.593, 24.234], [5.077, 4.816, 20.159], [5.101, 7.842, 24.232], [0.792, 9.851, 18.541], [10.211, 5.424, 15.862], [10.353, 5.179, 23.126], [3.352, 6.546, 24.601], [1.606, 6.59, 22.643], [10.35, 8.99, 24.656], [3.351, 10.427, 23.131], [8.418, 1.503, 20.579], [6.85, 6.549, 24.6], [6.852, 8.991, 24.658], [8.602, 1.347, 22.648], [1.508, 6.413, 20.265], [1.603, 4.06, 22.839], [2.621, 8.014, 19.346], [3.352, 3.74, 24.656], [3.352, 5.178, 23.126], [8.6, 7.845, 24.227], [5.103, 2.595, 24.23], [3.354, 1.298, 24.6], [4.59, 8.059, 18.004], [1.597, 1.34, 22.651], [3.958, 5.617, 14.041], [7.13, 7.476, 13.17], [6.852, 10.433, 23.133], [0.035, 1.282, 18.231], [10.298, 0.119, 21.015], [3.469, 3.196, 16.441], [8.602, 2.594, 24.234], [0.257, 8.515, 15.824], [0.318, 6.68, 18.476], [6.856, 1.3, 24.608], [6.219, 8.97, 18.515], [2.503, 6.604, 16.653], [1.408, 3.346, 20.526], [1.532, 2.133, 14.861], [7.956, 2.681, 13.597], [1.363, 6.581, 14.417], [6.898, 0.0, 20.996], [6.9, 0.204, 17.334], [4.911, 9.133, 14.222], [4.26, 5.357, 16.389], [8.214, 4.719, 17.891], [8.287, 5.203, 12.879], [5.555, 3.848, 18.263], [5.588, 1.535, 11.069], [8.228, 7.771, 20.38], [10.42, 0.576, 16.297], [7.879, 6.792, 15.57], [8.61, 0.728, 18.71], [2.352, 4.011, 12.852], [3.968, 2.911, 20.236]]}, "structure_after_r2SCAN": {"cell_angstrom": [10.5, 10.5, 30.0], "elements": "O O O O O O Si Si O Si Si O Si Si O O O Si O O O O O Si O Si O O O O O O Si O O Si Si Si O Si O O O O Si O O O Si O O Si Si Si O Si O O O Si O Si O O O Si O O O Si O O O Hf O Hf O O Hf O O O O O Hf Hf O O O O O O Hf O Hf O O O O Hf O O O O O O Hf Hf Hf Hf O O Hf O O O Hf Hf O O O Hf O O O Hf Hf Hf O Hf O O O Hf Hf O O Hf O O O O O Hf Ba O Ba O Gd Ba Gd O O O Ba Ba O Ba O O O", "tags": "01001011010111000000111110000110010111011001010100001110001000111111111121122112221212221211211211112221111212112222212221212222212112111211211111111111111111111", "positions_angstrom": [[6.141, 8.973, 7.636], [10.357, 3.565, 12.464], [9.391, 1.949, 9.396], [10.166, 5.298, 6.59], [2.926, 9.268, 11.588], [6.963, 2.756, 8.749], [8.38, 3.206, 9.488], [10.223, 10.102, 15.568], [1.742, 6.793, 5.818], [4.358, 8.84, 10.849], [8.683, 5.002, 7.196], [9.006, 0.193, 11.484], [8.707, 3.785, 12.525], [2.616, 0.381, 11.866], [5.403, 3.307, 6.791], [3.148, 7.397, 7.995], [1.824, 9.548, 8.319], [3.17, 6.574, 6.59], [3.683, 3.306, 8.769], [4.172, 9.455, 9.386], [5.257, 6.673, 18.583], [6.298, 1.001, 15.205], [8.998, 7.087, 10.905], [2.334, 2.548, 9.432], [4.414, 7.222, 10.628], [0.199, 6.823, 6.341], [8.494, 9.266, 6.912], [4.538, 7.1, 5.862], [6.724, 8.22, 5.341], [2.98, 1.476, 10.665], [1.619, 3.754, 10.403], [7.877, 6.436, 6.975], [0.592, 8.653, 8.906], [1.412, 1.867, 8.428], [10.077, 9.801, 9.39], [9.069, 0.413, 9.854], [10.527, 7.272, 11.307], [7.537, 4.307, 17.106], [7.638, 0.006, 9.15], [7.758, 6.644, 11.908], [6.958, 4.921, 15.662], [3.407, 5.007, 6.842], [8.854, 4.558, 8.77], [0.995, 7.699, 10.121], [5.357, 8.448, 6.279], [0.739, 5.922, 11.883], [4.016, 9.436, 6.621], [9.728, 10.323, 14.011], [8.147, 7.855, 6.13], [7.968, 3.675, 6.511], [6.979, 1.038, 6.803], [7.304, 10.127, 7.624], [4.16, 4.574, 12.846], [5.225, 5.861, 10.268], [8.926, 9.571, 16.353], [4.506, 4.257, 7.758], [0.11, 7.644, 7.742], [5.345, 5.358, 8.671], [1.069, 3.332, 16.916], [3.329, 9.028, 8.07], [9.567, 7.525, 5.362], [6.842, 2.643, 7.139], [8.048, 3.392, 11.058], [1.007, 0.46, 12.161], [5.519, 9.606, 11.602], [10.167, 10.108, 12.492], [4.53, 4.734, 11.246], [3.463, 0.778, 13.159], [6.722, 6.061, 10.808], [1.167, 4.329, 11.806], [0.042, 8.486, 12.419], [4.997, 3.272, 13.335], [11.069, 4.394, 24.322], [11.018, 5.182, 17.446], [10.786, 3.227, 19.613], [11.067, 11.084, 22.797], [5.818, 9.966, 22.509], [7.429, 6.017, 20.659], [6.35, 2.887, 14.916], [5.817, 7.244, 22.31], [5.818, 4.714, 22.5], [7.566, 4.395, 24.319], [5.503, 1.586, 18.277], [9.317, 9.969, 22.504], [5.838, 1.652, 20.255], [7.568, 5.833, 22.79], [11.07, 7.2, 24.262], [11.065, 1.951, 24.274], [3.905, 9.625, 16.751], [2.317, 9.964, 22.505], [6.022, 7.778, 16.22], [3.887, 5.833, 20.717], [2.317, 8.492, 23.894], [4.106, 11.034, 20.689], [2.197, 10.29, 20.082], [9.318, 4.719, 22.508], [1.14, 8.631, 20.47], [2.65, 4.684, 18.573], [7.649, 2.777, 16.613], [2.214, 8.637, 17.192], [5.825, 1.993, 22.313], [9.318, 7.246, 22.307], [4.065, 9.64, 24.324], [7.308, 3.198, 20.12], [2.542, 2.04, 18.921], [0.996, 5.536, 20.631], [4.137, 2.989, 18.061], [2.318, 3.245, 23.898], [5.814, 5.274, 19.945], [5.817, 8.493, 23.896], [1.398, 10.302, 18.201], [10.896, 5.84, 15.69], [11.07, 5.831, 22.79], [4.068, 7.198, 24.266], [2.322, 7.241, 22.308], [11.066, 9.641, 24.321], [4.068, 11.078, 22.796], [9.032, 2.272, 20.283], [7.567, 7.201, 24.265], [7.568, 9.642, 24.322], [9.319, 1.999, 22.313], [2.24, 7.047, 20.061], [2.32, 4.712, 22.504], [3.325, 8.588, 19.091], [4.069, 4.392, 24.321], [4.069, 5.83, 22.791], [9.317, 8.496, 23.892], [5.819, 3.247, 23.895], [4.07, 1.95, 24.265], [5.21, 8.55, 17.912], [2.314, 1.992, 22.316], [4.326, 5.789, 13.873], [7.324, 7.675, 13.017], [7.568, 11.084, 22.798], [0.637, 1.714, 18.023], [11.046, 0.768, 20.672], [4.474, 3.395, 16.107], [9.318, 3.246, 23.899], [0.937, 9.002, 15.599], [1.18, 7.024, 18.236], [7.572, 1.952, 24.273], [6.72, 9.54, 18.555], [3.137, 7.122, 16.265], [2.156, 3.846, 20.292], [2.164, 2.333, 14.741], [7.901, 2.917, 13.588], [1.954, 7.018, 14.076], [7.626, 0.714, 20.697], [7.481, 0.608, 17.174], [5.322, 9.346, 14.206], [4.897, 5.839, 16.293], [8.914, 5.024, 17.587], [8.429, 5.367, 12.744], [6.17, 4.43, 18.041], [5.621, 1.664, 11.169], [8.896, 8.493, 20.069], [10.778, 1.024, 16.085], [8.475, 7.088, 15.267], [9.209, 1.354, 18.509], [2.47, 4.248, 12.84], [4.566, 3.397, 20.037]]}, "run_times": ["melt and quench of 2 cells with the learned potential PET-MAD, 64 runs (161 atoms): 1,948 to 7,378 s each on 4 vCPUs (AMD EPYC, Intel Xeon).", "r²SCAN relaxation in VASP, 126 runs (161 atoms): 1,208 to 7,001 s each on 16 vCPUs (AMD EPYC, Intel Xeon).", "HSE06 single point in VASP, 4 runs (161 atoms): 1,937 to 2,268 s each on 16 vCPUs (AMD EPYC)."]}